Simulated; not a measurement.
{"formula": "LaYAu2Ga2", "space_group": "P-3m1", "property": "Mössbauer parameters", "of": {"nucleus": "197Au"}, "method": {"name": "r²SCAN", "program": "dft", "known_error": "Those of linear gold(I) were 11 to 38% too small, and those of square-planar gold(III) up to 1.9 mm/s off, most of all where the measured one is near zero."}, "notes": ["Spin–orbit coupling is left out, which can move the gradients at and beside Au. In our tests it moved some heavy elements' by next to nothing, and Bi's in Bi₂Se₃ by over half.", "The line was fitted to shifts from −1.47 to +2.45 mm/s, so one outside that range may be further off."], "values": {"sites": {"Au": {"isomer_shift_mm_per_s": null, "quadrupole_splitting_mm_per_s": 3.14, "Vzz_1e21_V_per_m2": 29.6, "asymmetry": 0, "Vzz_axis": "along c"}}}, "structure": {"cell": {"a": 4.54, "c": 7.491}, "sites": [["La", "1a", 0, 0, 0], ["Y", "1b", 0, 0, 0.5], ["Au", "2d", "1/3", "2/3", 0.2827], ["Ga", "2d", "1/3", "2/3", 0.7175]], "relaxed_in": "r²SCAN", "starting_structure": "a calculated one from the Alexandria database"}, "ground_state": {"method": "r²SCAN", "program": "dft", "energy_above_hull_meV_per_atom": 26, "magnetic_order": "none"}, "notes_on_the_results": {"notes": ["The parameters are for atoms at rest. Velocities are for the γ ray of 77.3 keV. The splitting has the sign of eQVzz, for the ground level's tabulated quadrupole moment Q of +547 mb (Stone, IAEA, INDC(NDS)-0833, 2021).", "At Au the isomer shift comes out as +4.58 mm/s.", "By Löwdin's projections in the DFT code, Au's d orbitals hold 9.52 electrons, and dxy + dx²−y² − (dxz + dyz)/2 − dz² is −0.05, with z along the axis of Vzz. These counts move charge from anions to cations, so they compare only between sites with like neighbours, and to about 0.03 electron. A positive imbalance makes Vzz more positive, but uneven p orbitals, which aren't counted, often outweigh it.", "The isomer shift is against a source in Pt, from the density at the nucleus by a straight line that is fitted to the measured shifts of 12 sites. It misses those by nearly a fifth of their range, so the shift isn't given as a value."]}, "run_times": {"this_property": ["r²SCAN single point with electric field gradients (6 atoms, 3,564 k-points): 1.8 min on 4 vCPUs (Intel Xeon).", "r²SCAN single point with electric field gradients on a coarser k-mesh as a check (6 atoms, 1,728 k-points): 74 s on 4 vCPUs (Intel Xeon).", "r²SCAN single point (6 atoms, 847 k-points): 16 s on 4 vCPUs (AMD EPYC).", "Together these used 13 vCPU-minutes."]}}